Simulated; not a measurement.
{"formula": "Ca2CuFeO3Se", "space_group": "P4/nmm", "property": "surface energy and band edges", "of": {"face": "(1 0 2)", "termination": "FeO (out of CaFeO2), with CaO (out of CaFeO2) at 0.95 Å and Cu at 1.33 Å beneath it as cut"}, "method": {"name": "r²SCAN on a slab, with HSE06 for the band edges that are marked so", "program": "dft"}, "notes": ["The cut isn't flat, but goes round some atoms.", "The cut breaks 12.2 Ca–O (2.42 to 2.74 Å), 6.1 Ca–Se (3.08 Å), 3.0 Cu–Se (2.49 Å) and 3.0 Fe–O (1.95 Å) bonds per nm², besides 3.0 Cu–Cu (2.71 Å) and 3.0 Fe–Se (3.26 Å) contacts, for the two new faces together.", "The slab is bare and stoichiometric. A learned potential (PET-OMat) chose its cut and starting positions, from which r²SCAN relaxed it, with its middle held.", "The remaining notes are on the crystal's structure and ground state.", "r²SCAN can choose the wrong magnetic order, or give one to a crystal that really has none."], "caution": "Some of these results are doubtful; see the notes after them.", "structure": {"origin_choice": 2, "cell": {"a": 3.835, "c": 15.341}, "sites": [["Ca", "2c", 0.25, 0.25, 0.199], ["Ca", "2c", 0.25, 0.25, 0.4158], ["Cu", "2a", 0.75, 0.25, 0], ["Fe", "2c", 0.25, 0.25, 0.6836], ["O", "2c", 0.25, 0.25, 0.5608], ["O", "4f", 0.75, 0.25, 0.2947], ["Se", "2c", 0.25, 0.25, 0.896]], "relaxed_in": "r²SCAN", "starting_structure": "a calculated one from the Open Quantum Materials Database", "slab": {"atoms": 160, "thickness_A": 17.2, "surface_cell": {"a": 7.67, "b": 17.15, "gamma": 90.0}}}, "values": {"surface_energy_J_per_m2": null, "ionisation_energy_eV": null, "electron_affinity_eV": null}, "ground_state": {"method": "r²SCAN", "program": "dft", "energy_above_hull_meV_per_atom": 11, "magnetic_order": "antiferromagnetic"}, "notes_on_the_results": {"notes": ["The slab, or the cell that it's set against, may not have kept the crystal's state of spins and orbitals, since the slab has under a quarter of that cell's gap. So its figures are unreliable, and none is given as a value.", "The remaining notes are on the crystal's structure and ground state.", "Without a U, the gap in r²SCAN of a compound with moments on an open d shell can be several times too narrow."], "on_the_method": {"known_error": "None applies, since it gives no value."}}, "run_times": {"this_property": ["The learned potential PET-OMat, first guess at the structure, which DFT may not use (32 atoms): 9 s on 4 vCPUs (AMD EPYC).", "The learned potential PET-OMat, screening and relaxations of candidate slabs, 4 runs: from 2.4 min (at most 96 atoms, 1 face) to 5.9 min (at most 96 atoms, 7 faces) on 16 vCPUs, summing to 17 min.", "r²SCAN relaxation in a fixed cell, 6 runs (spin-polarised, cell with vacuum): from 52 s (32 atoms, 25 k-points, 5 steps) to 7.6 min (160 atoms, 6 k-points, 6 steps) on 16 vCPUs, summing to 28 min.", "r²SCAN relaxation in a fixed cell (160 atoms, 15 k-points, spin-polarised, cell with vacuum, 8 steps): 15 min on 32 vCPUs (AMD EPYC).", "r²SCAN single point, 10 runs (spin-polarised): from 48 s (32 atoms, 72 k-points) to 11 min (96 atoms, 32 k-points, cell with vacuum) on 16 vCPUs, summing to 44 min.", "r²SCAN single point (160 atoms, 32 k-points, spin-polarised, cell with vacuum): 18 min on 32 vCPUs (Intel Xeon).", "r²SCAN single point (32 atoms, 9 k-points, spin-polarised, cell with vacuum): 66 s on 4 vCPUs (AMD EPYC).", "r²SCAN single point with band energies (160 atoms, 32 k-points, bands at 17 k-points, spin-polarised, cell with vacuum): 31 min on 32 vCPUs (Intel Xeon).", "r²SCAN single point with band energies (32 atoms, 16 k-points, bands at 1 k-point, spin-polarised): 50 s on 4 vCPUs (AMD EPYC).", "r²SCAN single point with band energies, 3 runs (spin-polarised): from 27 s (32 atoms, 50 k-points, bands at 1 k-point) to 15 min (160 atoms, 8 k-points, bands at 17 k-points, cell with vacuum) on 16 vCPUs (AMD EPYC), summing to 25 min.", "HSE06 single point with band energies (32 atoms, 16 k-points, bands at 3 k-points, spin-polarised): 53 s on 32 vCPUs (AMD EPYC).", "HSE06 single point, 2 runs (96 atoms, 6 k-points, spin-polarised, cell with vacuum): 10 to 23 min each on 32 vCPUs.", "HSE06 single point (32 atoms, 9 k-points, spin-polarised, cell with vacuum): 2.2 min on 16 vCPUs (AMD EPYC).", "Together these used 83 vCPU-hours.", "These runs were for 3 cuts of its faces together."]}}